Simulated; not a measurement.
{"formula": "RbTlF4", "space_group": "Pbcm", "property": "band gap under pressure", "method": {"name": "r²SCAN, from cells of slightly less and more volume with the shape and atoms relaxed, at 0 K", "program": "dft", "known_error": "In our tests of r²SCAN on nine mostly stiff crystals without moments, the gap's dE/d ln V was on average 1.0 eV from the measured one and its dE/dP 7 meV per GPa, though a soft crystal's error per GPa can be many times that."}, "notes": ["The slopes leave out spin–orbit coupling, which can change them.", "The remaining notes are on the crystal's structure and ground state.", "The crystal's relaxation began in space group Pca2_1 with 24 atoms in the primitive cell, and ended within 0.03 Å of the higher symmetry of space group Pbcm.", "The gap of a halide in r²SCAN is typically 25 to 35% too narrow, by our tests."], "caution": "Some of these results are doubtful; see the notes after them.", "structure": {"cell": {"a": 6.226, "b": 8.295, "c": 8.429}, "sites": [["Rb", "4d", 0.4841, 0.1892, 0.25], ["Tl", "4a", 0, 0, 0], ["F", "4c", 0.1417, 0.25, 0], ["F", "4d", 0.1132, 0.5258, 0.25], ["F", "8e", 0.3017, 0.5772, 0.5671]], "relaxed_in": "r²SCAN", "starting_structure": "a calculated one from the Materials Project"}, "values": {"gap_slope_with_pressure_meV_per_GPa": 26.6, "gap_slope_with_log_volume_eV": -0.92, "least_direct_gap_slope_with_log_volume_eV": -0.96, "hydrostatic_bulk_modulus_GPa": 34.5}, "ground_state": {"method": "r²SCAN", "program": "dft", "energy_above_hull_meV_per_atom": 0, "band_gap_eV": 3.36, "band_gap_with_spin_orbit_eV": 3.34, "magnetic_order": "none"}, "notes_on_the_results": {"notes": ["With 2% less and more volume (steps of 0.02 in ln V), and the shape and atoms relaxed, the pressure changes by +0.73 and −0.65 GPa, which is a bulk modulus of 34.5 GPa. Each 1% of volume changes a by 0.54%, b by 0.28% and c by 0.18%.", "The r²SCAN gap changes by +19 meV when squeezed and by −18 meV when stretched, so dE/d ln V is −0.92 eV and dE/dP is 26.6 meV per GPa.", "The least direct gap changes by +20 meV when squeezed and by −19 meV when stretched, so its dE/d ln V is −0.96 eV and its dE/dP is 27.9 meV per GPa.", "Its elastic constants didn't settle whether the structure is mechanically stable, and these results are for it with its symmetry kept.", "A slope of under 1 eV in the volume is within the method's error, so even its sign is unsure.", "The remaining notes are on the crystal's structure and ground state.", "Learned potentials relaxed some other structures of this formula and put them higher, and DFT didn't calculate them, so one may still be lower."]}, "run_times": {"this_property": ["r²SCAN relaxation in a fixed cell, 6 runs (24 atoms, 96 k-points): from 19 s (1 step) to 36 s (3 steps) on 16 vCPUs, summing to 2.5 min.", "r²SCAN single point with band energies, 3 runs (24 atoms, 24 k-points, bands at 47 k-points): 14 to 25 s each on 16 vCPUs, summing to 55 s.", "Together these used 55 vCPU-minutes."]}}